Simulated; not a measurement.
{"material": "amorphous SiO₂/largely crystalline HfO₂ with an oxide layer of Ti, at 3.6×10¹⁴ cations/cm²", "family": "thinner and thicker dipole layers between amorphous silica and largely crystalline hafnia", "design": {"dopant": "Ti", "codopant": null, "share": 50, "cations": 4}, "added_cations_1e14_per_cm2": {"Ti": 3.63}, "method": "Learned potentials made this structure. NEP89 quenched the two films, and PET-MAD relaxed them, and then, with every mass set to 25 u, melted the middle of the stack at 5000 K, held it at 3200 K for 4.5 ps, cooled it to 1400 K in 9 ps and then to 100 K, and relaxed it. r²SCAN at 500 eV (PAW, Γ point, dipole correction) then relaxed it for up to 12 steps, towards 0.12 eV/Å. Atoms tagged 0 stayed where the potentials put them, and those tagged 2 moved as one body. The undoped stacks' and crystalline oxides' values were calculated beforehand in the DFT code, with the same PAW files. A threshold shift is the vacuum step of a blank, which is the same stack with a layer of HfO₂, less this stack's. The blank's layer has as many cations as this one. What HSE06 adds to the blank is taken from a blank with eight. No cell was tested for whether bonds still join the silica to the hafnia.", "check_against_measurements": "At this dose the method failed its check. With La, Al and Y, mean shifts from the blank were 0.165 V off, where predicting no shift gives 0.166, though the three came out in the measured order. From the stack with no layer, which wasn't the check's zero, they were 0.05 V off. The measured values were interpolated or scaled from other doses, and the other elements and quantities are unchecked at this one. Measured with Ti alone, in other stacks: about +0.25 V for 1 nm of its oxide (Maeng et al., Applied Physics Letters 96, 082905, 2010).", "limits": "There is no silicon channel, gate metal or fixed charge, and the layer was put at the interface by hand. The potentials have no explicit long-range electrostatics. PET-MAD's energies favour large dipoles more than r²SCAN's do, so it probably exaggerates differences between layers. The slab's free faces can set its gap. The melt's height is fixed by an assumed volume for each oxide, which the added thickness mostly repeats.", "note": "This is one small glass. Its step scatters from glass to glass by 0.6 to 1.2 V, depending on the layer, so only the mean of many is a prediction. A state's shares are as the DFT code divides it among the atoms, and another division would give other shares.", "zero_of_the_shifts": "The blank only adds HfO₂ to HfO₂, which should shift nothing, yet its vacuum step lies 0.21 ± 0.05 V from that of the stack with no layer, for an unknown cause. So the zero of these shifts is unsure by about that much, and those from the blank were mostly more negative than the measured ones. This layer's mean shift is negative from the blank and positive from the stack with no layer, so the calculation doesn't show which way it moves a threshold.", "threshold_shift_of_all_cells_V": {"mean": -0.083, "standard_error": 0.065, "cells": 126, "mean_from_the_stack_with_no_layer": 0.122}, "r2SCAN": {"vacuum_step_hafnia_less_silica_eV": -1.435, "slab_gap_eV": 3.228, "highest_filled_state_shares": {"O": 0.95, "Si": 0.0, "Hf": 0.05, "Ti": 0.0}, "lowest_empty_state_shares": {"O": 0.2, "Si": 0.0, "Hf": 0.05, "Ti": 0.75}, "threshold_shift_V": -0.075, "largest_force_left_eV_per_angstrom": 0.098, "dopants": {"Ti": {"effective_coordination_number": 4.6, "oxygen_bond_angstrom": 1.89, "share_of_its_oxygens_on_Si": 0.39, "share_of_its_oxygens_on_Hf": 0.61}}, "Si_O_Si_bridges": 42, "oxygens_on_one_Si": 12, "O_O_bonds": 0}, "structure_from_the_learned_potentials": {"cell_angstrom": [10.5, 10.5, 28.0], "elements": "O O O O O O Si O Si Si Si O O O O O Si Si Si O O O O O O Si Si Si O O O Si O O O O Si O O O O Si O O O O Si Si O O Si Si O O Si O O O O O Si Si Si Si O O O Si O O O Si O O Hf O O Hf O Hf O O O Hf O Hf O O O O Hf O Hf Hf Hf Hf O O O O O O Hf O O O Hf O Hf O O O O Hf O O Hf Hf O O O Hf O O Hf O Hf O O O Hf Hf O O O Hf Hf O O O O Hf O O O O Ti O O Ti O Ti O O O Ti", "tags": "101110011011010001010010011000100001011110010000100011110011111001010101211122122221221112212111211211222111121122221212211221122111221221112221111111111111", "positions_angstrom": [[7.182, 2.124, 10.013], [5.072, 6.774, 6.609], [4.917, 9.578, 13.17], [7.34, 5.383, 10.966], [3.677, 10.214, 17.243], [7.881, 7.636, 6.272], [1.552, 8.604, 6.614], [6.387, 0.864, 11.984], [2.889, 5.382, 9.824], [4.148, 9.952, 6.447], [8.976, 7.866, 13.454], [1.549, 6.341, 9.762], [2.979, 3.093, 6.516], [2.853, 4.655, 12.966], [3.766, 5.393, 8.339], [9.77, 1.144, 8.704], [4.413, 2.364, 6.748], [5.733, 1.741, 10.808], [8.202, 1.289, 9.108], [3.899, 6.006, 10.939], [1.189, 4.68, 8.098], [5.832, 3.13, 6.44], [9.477, 1.181, 11.855], [2.469, 7.542, 7.479], [9.342, 5.638, 5.551], [10.308, 10.256, 11.752], [1.986, 3.553, 12.131], [9.357, 4.074, 5.998], [6.7, 7.83, 8.464], [0.802, 9.751, 7.478], [6.446, 8.703, 11.009], [0.252, 5.694, 8.959], [4.373, 0.968, 5.9], [9.897, 6.681, 7.959], [2.63, 5.498, 6.016], [8.609, 7.597, 10.165], [3.447, 0.871, 8.901], [9.293, 6.547, 12.491], [1.048, 10.366, 12.779], [4.02, 6.966, 13.526], [5.605, 5.253, 12.83], [7.42, 2.819, 6.72], [1.883, 1.278, 8.718], [0.377, 3.534, 12.534], [0.444, 3.66, 5.91], [4.423, 2.023, 8.336], [1.805, 4.212, 6.641], [0.62, 0.262, 8.717], [2.36, 3.944, 10.549], [3.784, 10.035, 8.04], [9.432, 7.019, 6.419], [6.34, 7.835, 6.886], [5.472, 3.28, 11.3], [9.754, 5.227, 10.132], [7.411, 8.614, 9.72], [2.942, 0.069, 14.506], [8.34, 2.939, 5.312], [7.462, 1.465, 7.653], [7.424, 10.229, 14.181], [0.43, 10.041, 10.228], [4.014, 5.712, 12.536], [8.742, 6.202, 10.98], [1.884, 0.942, 13.663], [3.541, 6.37, 7.064], [8.438, 3.956, 7.396], [7.909, 10.146, 9.435], [2.795, 9.296, 5.742], [6.592, 4.311, 11.92], [5.598, 9.187, 6.322], [9.756, 8.059, 14.864], [0.24, 7.899, 5.875], [4.467, 10.082, 14.644], [7.77, 3.142, 20.67], [3.9, 3.165, 17.218], [2.314, 6.626, 18.546], [8.908, 6.502, 17.023], [7.769, 10.143, 20.671], [3.931, 1.388, 21.167], [9.439, 3.171, 17.05], [1.266, 6.637, 22.262], [7.814, 1.39, 22.628], [10.298, 6.639, 20.869], [10.297, 3.139, 20.871], [7.718, 2.956, 18.48], [2.561, 4.888, 22.639], [1.266, 3.137, 22.263], [5.359, 5.1, 15.357], [5.278, 0.88, 15.259], [8.947, 1.356, 19.039], [7.813, 4.889, 22.626], [6.52, 3.136, 22.257], [1.178, 8.355, 18.567], [9.183, 4.888, 21.155], [10.16, 4.96, 17.484], [4.927, 5.006, 17.228], [7.68, 10.193, 18.581], [0.12, 1.387, 22.683], [1.315, 4.609, 18.546], [8.965, 8.488, 18.653], [5.374, 1.386, 22.688], [1.363, 1.817, 17.945], [4.795, 8.668, 15.442], [1.266, 10.136, 22.263], [0.119, 4.889, 22.685], [2.52, 6.641, 20.681], [3.751, 6.694, 17.177], [5.673, 6.897, 14.625], [8.972, 4.906, 19.059], [5.017, 1.372, 17.409], [10.296, 10.137, 20.872], [6.358, 1.437, 18.967], [3.593, 1.45, 19.08], [5.044, 10.137, 20.876], [6.52, 6.636, 22.256], [2.561, 1.391, 22.64], [5.373, 8.386, 22.688], [4.964, 8.498, 17.534], [9.184, 1.388, 21.155], [0.702, 10.066, 16.889], [2.518, 3.142, 20.68], [7.771, 6.641, 20.67], [7.526, 6.702, 18.484], [6.735, 2.422, 16.733], [2.561, 8.39, 22.637], [3.933, 8.387, 21.166], [0.934, 6.52, 16.902], [10.254, 8.184, 16.9], [5.373, 4.887, 22.688], [7.812, 8.389, 22.625], [9.263, 9.137, 12.381], [2.133, 10.201, 18.466], [10.372, 1.39, 16.422], [0.119, 8.386, 22.685], [5.044, 3.137, 20.876], [6.24, 6.972, 16.858], [6.52, 10.136, 22.257], [9.184, 8.387, 21.155], [8.68, 0.181, 16.696], [6.56, 4.795, 18.387], [6.436, 8.4, 18.961], [5.045, 6.636, 20.874], [3.931, 4.887, 21.167], [2.518, 10.143, 20.681], [3.699, 4.891, 19.062], [6.277, 10.148, 17.135], [8.851, 1.913, 14.725], [7.362, 0.877, 15.477], [7.319, 7.719, 13.671], [7.814, 3.526, 12.679], [2.594, 3.111, 18.65], [2.486, 2.066, 12.627], [9.334, 2.583, 13.027], [3.613, 8.394, 19.075], [4.338, 0.918, 10.35], [0.94, 1.674, 14.775], [6.573, 9.672, 12.563]]}, "structure_after_r2SCAN": {"cell_angstrom": [10.5, 10.5, 28.0], "elements": "O O O O O O Si O Si Si Si O O O O O Si Si Si O O O O O O Si Si Si O O O Si O O O O Si O O O O Si O O O O Si Si O O Si Si O O Si O O O O O Si Si Si Si O O O Si O O O Si O O Hf O O Hf O Hf O O O Hf O Hf O O O O Hf O Hf Hf Hf Hf O O O O O O Hf O O O Hf O Hf O O O O Hf O O Hf Hf O O O Hf O O Hf O Hf O O O Hf Hf O O O Hf Hf O O O O Hf O O O O Ti O O Ti O Ti O O O Ti", "tags": "101110011011010001010010011000100001011110010000100011110011111001010101211122122221221112212111211211222111121122221212211221122111221221112221111111111111", "positions_angstrom": [[7.181, 2.16, 9.976], [5.072, 6.774, 6.609], [4.878, 9.634, 12.968], [7.299, 5.454, 10.816], [3.697, 10.354, 17.006], [7.881, 7.636, 6.272], [1.552, 8.604, 6.614], [6.4, 0.962, 11.95], [2.87, 5.406, 9.788], [4.148, 9.952, 6.447], [8.949, 7.928, 13.326], [1.532, 6.367, 9.747], [2.979, 3.093, 6.516], [2.88, 4.616, 12.905], [3.766, 5.393, 8.339], [9.77, 1.144, 8.704], [4.413, 2.364, 6.748], [5.721, 1.795, 10.759], [8.202, 1.289, 9.108], [3.85, 6.057, 10.9], [1.189, 4.68, 8.098], [5.832, 3.13, 6.44], [9.472, 1.232, 11.689], [2.469, 7.542, 7.479], [9.342, 5.638, 5.551], [10.272, 10.288, 11.666], [1.973, 3.57, 12.035], [9.357, 4.074, 5.998], [6.7, 7.83, 8.464], [0.802, 9.751, 7.478], [6.432, 8.702, 10.948], [0.252, 5.694, 8.959], [4.373, 0.968, 5.9], [9.897, 6.681, 7.959], [2.63, 5.498, 6.016], [8.643, 7.631, 10.103], [3.447, 0.871, 8.901], [9.264, 6.575, 12.416], [0.971, 10.382, 12.732], [3.943, 6.982, 13.48], [5.598, 5.345, 12.697], [7.42, 2.819, 6.72], [1.883, 1.278, 8.718], [0.369, 3.599, 12.437], [0.444, 3.66, 5.91], [4.423, 2.023, 8.336], [1.805, 4.212, 6.641], [0.62, 0.262, 8.717], [2.35, 3.963, 10.471], [3.784, 10.035, 8.04], [9.432, 7.019, 6.419], [6.34, 7.835, 6.886], [5.435, 3.351, 11.184], [9.744, 5.217, 10.112], [7.423, 8.624, 9.688], [2.93, 0.128, 14.342], [8.34, 2.939, 5.312], [7.462, 1.465, 7.653], [7.423, 10.25, 14.059], [0.443, 10.01, 10.188], [3.98, 5.74, 12.48], [8.726, 6.227, 10.902], [1.85, 0.984, 13.527], [3.541, 6.37, 7.064], [8.438, 3.956, 7.396], [7.909, 10.156, 9.423], [2.795, 9.296, 5.742], [6.558, 4.389, 11.781], [5.598, 9.187, 6.322], [9.762, 8.181, 14.691], [0.24, 7.899, 5.875], [4.46, 10.176, 14.439], [7.786, 3.296, 20.409], [3.904, 3.3, 16.973], [2.33, 6.773, 18.286], [8.923, 6.662, 16.783], [7.785, 10.298, 20.41], [3.947, 1.543, 20.906], [9.44, 3.328, 16.796], [1.281, 6.792, 22.001], [7.829, 1.545, 22.366], [10.313, 6.794, 20.607], [10.312, 3.294, 20.609], [7.743, 3.108, 18.217], [2.576, 5.042, 22.377], [1.282, 3.292, 22.002], [5.426, 5.154, 15.176], [5.268, 0.995, 15.013], [8.978, 1.508, 18.772], [7.829, 5.044, 22.364], [6.536, 3.291, 21.996], [1.198, 8.504, 18.357], [9.199, 5.043, 20.894], [10.176, 5.117, 17.202], [4.944, 5.12, 17.026], [7.691, 10.34, 18.338], [0.135, 1.542, 22.422], [1.336, 4.748, 18.246], [8.988, 8.628, 18.453], [5.389, 1.541, 22.427], [1.366, 1.965, 17.738], [4.814, 8.784, 15.242], [1.282, 10.291, 22.002], [0.135, 5.044, 22.423], [2.535, 6.796, 20.42], [3.782, 6.822, 16.931], [5.664, 6.969, 14.478], [9.014, 5.062, 18.792], [5.017, 1.517, 17.163], [10.312, 10.292, 20.611], [6.377, 1.583, 18.708], [3.616, 1.598, 18.825], [5.06, 10.292, 20.614], [6.536, 6.791, 21.995], [2.576, 1.546, 22.378], [5.388, 8.541, 22.427], [4.985, 8.638, 17.304], [9.199, 1.543, 20.894], [0.718, 10.217, 16.693], [2.534, 3.297, 20.419], [7.786, 6.796, 20.409], [7.556, 6.844, 18.24], [6.747, 2.555, 16.478], [2.577, 8.545, 22.376], [3.948, 8.542, 20.904], [0.951, 6.696, 16.686], [10.273, 8.346, 16.712], [5.389, 5.042, 22.427], [7.828, 8.544, 22.364], [9.196, 9.19, 12.249], [2.16, 10.346, 18.235], [10.364, 1.524, 16.252], [0.134, 8.541, 22.424], [5.06, 3.292, 20.614], [6.256, 7.094, 16.632], [6.536, 10.291, 21.996], [9.2, 8.542, 20.894], [8.691, 0.301, 16.486], [6.586, 4.93, 18.166], [6.459, 8.546, 18.714], [5.06, 6.791, 20.612], [3.947, 5.042, 20.906], [2.534, 10.298, 20.42], [3.704, 5.027, 18.815], [6.291, 10.296, 16.886], [8.857, 1.991, 14.513], [7.344, 0.976, 15.281], [7.304, 7.785, 13.544], [7.786, 3.617, 12.533], [2.601, 3.26, 18.41], [2.445, 2.055, 12.443], [9.305, 2.654, 12.844], [3.625, 8.544, 18.82], [4.339, 0.927, 10.342], [0.959, 1.777, 14.627], [6.562, 9.735, 12.444]]}, "run_times": ["melt and quench of 2 cells with the learned potential PET-MAD, 64 runs (156 atoms): 2,020 to 5,730 s each on 4 vCPUs (AMD EPYC, Intel Xeon).", "r²SCAN relaxation, 128 runs (156 atoms): 102 to 724 s each on 16 vCPUs (AMD EPYC, Intel Xeon).", "HSE06 single point, 4 runs (156 atoms): 364 to 575 s each on 16 vCPUs (AMD EPYC)."]}